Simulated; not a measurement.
{"formula": "Sr2SnS4", "space_group": "Ama2", "property": "dielectric response", "method": {"name": "r²SCAN perturbation theory for the field, and r²SCAN+rVV10 finite displacements for the vibrations, at 0 K", "program": "dft", "known_error": "In our tests against measurements, in r²SCAN, electronic permittivities of main-group and closed-shell compounds were typically 4% too high (65 crystals), and static ones under 20 were 4% off (85, mostly measured at room temperature)."}, "notes": ["The indices and the reflectance, at normal incidence, hold well below the gap and above the vibrations, and the polarisability is by Clausius and Mossotti's relation. A single permittivity is a mean over directions, and the single index and the reflectance follow from the mean electronic permittivity. The principal indices are listed lowest first, and the birefringence is their spread.", "Tensors have x along a and y in the plane of a and b, and a Born tensor is that of the atom at its site's listed position, with a row for each direction of the field. An element's sites are numbered in the structure's order.", "The listed frequencies are harmonic, at Γ and transverse, with each degenerate set given once. Stability away from Γ wasn't calculated.", "The static permittivity is for a cell that keeps its shape, so it leaves out any part from a piezoelectric strain.", "The values leave out spin–orbit coupling.", "The remaining notes are on the crystal's structure and ground state.", "The gap in r²SCAN+rVV10 is typically 20 to 30% too narrow, by our tests."], "structure": {"cell": {"a": 9.981, "b": 10.312, "c": 7.269}, "sites": [["Sr", "4a", 0, 0, 0], ["Sr", "4b", 0.25, 0.1912, 0.4607], ["Sn", "4b", 0.25, 0.2773, 0.9725], ["S", "4b", 0.25, 0.0701, 0.8145], ["S", "4b", 0.25, 0.4396, 0.7378], ["S", "8c", 0.0546, 0.2742, 0.1646]], "relaxed_in": "r²SCAN+rVV10", "starting_structure": "a measured one from the Crystallography Open Database"}, "values": {"static_permittivity": 10.7, "electronic_permittivity": 4.82, "ionic_permittivity": 5.88, "refractive_index": 2.19, "principal_refractive_indices": [2.159, 2.189, 2.236], "birefringence": 0.077, "reflectance_below_the_gap": 0.14, "electronic_polarisability_Å3_per_formula_unit": 25.0, "static_permittivity_tensor": [[10.5, 0, 0], [0, 11.2, 0], [0, 0, 10.4]], "electronic_permittivity_tensor": [[4.79, 0, 0], [0, 4.66, 0], [0, 0, 5.0]], "born_charges_e": [{"site": "Sr1", "mean": 2.5, "tensor": [[2.73, 0.32, 0], [0.16, 2.53, 0], [0, 0, 2.23]]}, {"site": "Sr2", "mean": 2.52, "tensor": [[2.28, 0, 0], [0, 2.24, 0.22], [0, -0.12, 3.04]]}, {"site": "Sn", "mean": 3.03, "tensor": [[3.0, 0, 0], [0, 2.93, -0.04], [0, -0.2, 3.16]]}, {"site": "S1", "mean": -2.15, "tensor": [[-1.9, 0, 0], [0, -2.23, 0.11], [0, 0.08, -2.31]]}, {"site": "S2", "mean": -1.94, "tensor": [[-1.68, 0, 0], [0, -2.25, 0.22], [0, 0.17, -1.91]]}, {"site": "S3", "mean": -1.98, "tensor": [[-2.22, -0.07, 0.14], [-0.01, -1.61, -0.23], [0.09, -0.14, -2.1]]}], "infrared_active_frequencies_cm-1": [60, 65, 67, 80, 85, 96, 101, 109, 118, 138, 141, 144, 152, 158, 162, 173, 174, 175, 182, 188, 206, 236, 260, 264, 318, 319, 338, 348, 352, 364, 366], "permittivity_that_each_adds": [0.69, 0.14, 0.0, 0.21, 0.69, 0.04, 0.11, 0.26, 0.06, 0.13, 0.03, 0.0, 0.03, 0.01, 0.44, 0.01, 0.43, 0.17, 0.29, 0.72, 0.03, 0.5, 0.37, 0.13, 0.03, 0.07, 0.01, 0.03, 0.14, 0.03, 0.07], "other_optical_frequencies_cm-1": [44, 65, 89, 152, 155, 195, 235, 360], "highest_polar_longitudinal_frequency_cm-1": 381}, "ground_state": {"method": "r²SCAN+rVV10", "program": "dft", "energy_above_hull_meV_per_atom": 20, "magnetic_order": "none"}, "notes_on_the_results": {"notes": ["Of the 5.88 that the ions add to the mean permittivity, 0.72 comes from the vibration at 188 cm⁻¹ (kinetic energy 84% S and 12% Sn), 0.69 from that at 60 cm⁻¹ (74% Sr, 13% S and 13% Sn) and 0.69 from that at 85 cm⁻¹ (64% Sr, 23% Sn and 13% S). The polar vibrations' mean frequency, weighted by what each adds and taken over inverse squares, is 110 cm⁻¹.", "The lowest optical vibration's kinetic energy is 81% Sr and 19% S, and the highest one's 81% S and 19% Sn."]}, "run_times": {"this_property": ["r²SCAN+rVV10 finite-difference Γ-point phonons with their ground state (14 atoms, 32 k-points): 84 s on 16 vCPUs (AMD EPYC).", "r²SCAN DFPT permittivity and Born charges with their ground state (14 atoms, 32 k-points, 32-point k-mesh for the density and further k-points of its own for the field's response): 15 s on 16 vCPUs (AMD EPYC).", "Together these used 26 vCPU-minutes."]}}